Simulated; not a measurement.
{"formula": "Ti3PdAu", "space_group": "I4mm", "property": "Mössbauer parameters", "of": {"nucleus": "197Au"}, "method": {"name": "r²SCAN", "program": "dft", "known_error": "Those of linear gold(I) were 11 to 38% too small, and those of square-planar gold(III) up to 1.9 mm/s off, most of all where the measured one is near zero. These runs use the DFT code's usual PAW data, as the ground state did."}, "notes": ["The hyperfine field rests on the calculated magnetic order, leaves out its orbital and dipolar parts, which can be as large, and isn't given as a value. It has hardly been tested at this nucleus, and may be several times off.", "Spin–orbit coupling is left out, which can move the gradients at and beside Au. In our tests it moved some heavy elements' by next to nothing, and Bi's in Bi₂Se₃ by over half.", "The gradients are those of the magnetic state, whose order, uneven filling of the orbitals or slight distortion can give a site a gradient or an asymmetry that the structure's symmetry forbids.", "The line was fitted to shifts from −1.47 to +2.45 mm/s, so one outside that range may be further off.", "The remaining notes are on the crystal's structure and ground state.", "r²SCAN can give a metal moments that are too large, or that the real one lacks, and can choose the wrong order."], "values": {"sites": {"Au": {"isomer_shift_mm_per_s": null, "quadrupole_splitting_mm_per_s": -2.55, "Vzz_1e21_V_per_m2": -24.1, "asymmetry": 0.0, "Vzz_axis": "along c (towards a neighbouring Ti)", "contact_hyperfine_field_T": null}}}, "structure": {"cell": {"a": 3.309, "c": 15.207}, "sites": [["Ti", "2a", 0, 0, 0], ["Ti", "2a", 0, 0, 0.2153], ["Ti", "2a", 0, 0, 0.6045], ["Pd", "2a", 0, 0, 0.7972], ["Au", "2a", 0, 0, 0.4084]], "relaxed_in": "r²SCAN", "starting_structure": "a calculated one from the Open Quantum Materials Database"}, "ground_state": {"method": "r²SCAN", "program": "dft", "energy_above_hull_meV_per_atom": 72, "magnetic_order": "antiferromagnetic"}, "notes_on_the_results": {"notes": ["The parameters are for atoms at rest. Velocities are for the γ ray of 77.3 keV. The splitting has the sign of eQVzz, for the ground level's tabulated quadrupole moment Q of +547 mb (Stone, IAEA, INDC(NDS)-0833, 2021).", "At Au the isomer shift comes out as +5.06 mm/s.", "At Au the calculation gives a contact hyperfine field of size 29.2 T.", "By Löwdin's projections in the DFT code, Au's d orbitals hold 9.59 electrons, and dxy + dx²−y² − (dxz + dyz)/2 − dz² is +0.03, with z along the axis of Vzz. These counts move charge from anions to cations, so they compare only between sites with like neighbours, and to about 0.03 electron. A positive imbalance makes Vzz more positive, but uneven p orbitals, which aren't counted, often outweigh it.", "The isomer shift is against a source in Pt, from the density at the nucleus by a straight line that is fitted to the measured shifts of 12 sites. It misses those by nearly a fifth of their range, so the shift isn't given as a value."]}, "run_times": {"this_property": ["r²SCAN single point with electric field gradients (20 atoms, 600 k-points, spin-polarised): 2.8 min on 16 vCPUs (Intel Xeon).", "r²SCAN single point with electric field gradients on a coarser k-mesh as a check (20 atoms, 288 k-points, spin-polarised): 2.6 min on 16 vCPUs (Intel Xeon).", "r²SCAN single point (20 atoms, 288 k-points, spin-polarised): 2.3 min on 16 vCPUs (AMD EPYC).", "Together these used 2.0 vCPU-hours."]}}